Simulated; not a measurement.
{"formula": "Ra2CmF8", "space_group": "C2/m", "property": "band gap", "method": {"name": "HSE06, without phonons or spin–orbit coupling, but for the values that name the coupling", "program": "dft", "known_error": "We have no test on such magnets, and in our tests on four magnetic dioxides of actinides HSE06 missed the measured gap by 0.3 eV on average."}, "notes": ["The least direct gap is taken within one spin.", "HSE06's band edges were sought on its k-mesh, at points where the ground state's bands lie at or near their edges, and where its own levels pointed to a narrower gap. So a place that symmetry doesn't fix is usually taken from those bands, and is only rough.", "That is with the moments along c, and is only an estimate, since a magnet's band edges may be other states in the two methods.", "Coordinates of k are in the reciprocal axes of the conventional cell.", "The remaining notes are on the crystal's structure and ground state.", "Nearly all the compounds of Cm and Ra from which the hull is built are copies of like elements' compounds, so a missing competing phase is likelier than usual.", "A partly filled 5f shell has several states in r²SCAN, and a calculation can end in one that is up to 0.1 eV per atom above the lowest, with another gap and another ranking of the magnetic orders.", "The ground state's moments on curium are the spins alone, without the orbital moments that spin–orbit coupling brings. The real moments on curium, and their order, may be quite different, or they may vanish.", "r²SCAN puts the filled 5f levels of curium too high and the empty ones too low, so the real gap may be much wider than r²SCAN's, as it was by 1.5 to 2 eV in our tests of three dioxides.", "r²SCAN can choose the wrong magnetic order, or give one to a crystal that really has none."], "caution": "The crystal's structure or ground state is in some doubt; see the notes after the results.", "structure": {"cell": {"a": 16.75, "b": 4.244, "c": 5.499, "beta": 107.8}, "sites": [["Ra", "4i", 0.3312, 0, 0.3222], ["Cm", "2a", 0, 0, 0], ["F", "4i", 0.0907, 0, 0.3758], ["F", "4i", 0.119, 0, 0.9257], ["F", "4i", 0.2729, 0, 0.7557], ["F", "4i", 0.4887, 0, 0.2069]], "relaxed_in": "r²SCAN", "starting_structure": "a guess, made by putting other elements into another crystal's structure, with its cell estimated from like compounds, by learned potentials and a fit to DFT's volumes"}, "values": {"band_gap_eV": 2.03, "gap_type": "indirect", "valence_top_at": "near k = (0.72, 0.18, 0.19)", "conduction_bottom_at": "zone-boundary point k = (1, 0, −0.5)", "least_direct_gap_eV": 2.14, "least_direct_gap_at": "zone-boundary point k = (0, 0, 0.5)", "band_gap_with_spin_orbit_eV": 1.97}, "ground_state": {"method": "r²SCAN", "program": "dft", "energy_above_hull_meV_per_atom": 1, "band_gap_eV": 0.51, "band_gap_with_spin_orbit_eV": 0.45, "magnetic_order": "ferromagnetic", "kind_of_order_is_decided_in_this_method": false}, "notes_on_the_results": {"notes": ["Both edges belong to the majority spin.", "The gap with spin–orbit coupling is HSE06's, less the 0.06 eV that the coupling takes from the gap in r²SCAN on this structure.", "The coupling changes the ground state's gap by at most a third, and on average narrows its direct gaps by under a third of the least one, so the bands are taken not to be inverted by it.", "The remaining notes are on the crystal's structure and ground state.", "The magnetic order is undecided, since the lowest states are too close to rank with confidence.", "The gap depends on the order: in r²SCAN and on the same k-points, another state, with opposed spins and no net moment, has a gap that is 0.05 eV wider."]}, "run_times": {"this_property": ["HSE06 single point with band energies, 2 runs (11 atoms, 48 k-points, bands at 4 k-points, spin-polarised): 3.8 to 7.4 min each on 16 vCPUs.", "PBEsol+U single point, 2 runs (11 atoms, 15 k-points, spin-polarised): 15 to 16 s each on 4 vCPUs (Intel Xeon).", "PBEsol+U search for the lowest filling of the orbitals (11 atoms, 15 k-points, spin-polarised, light settings): 11 s on 4 vCPUs (Intel Xeon).", "Together these used 3.1 vCPU-hours."]}}